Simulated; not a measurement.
{"formula": "Ca(OH)Cl", "space_group": "P3m1", "property": "spin–orbit splittings at the band edges", "method": {"name": "r²SCAN with spin–orbit coupling", "program": "dft", "known_error": "In our tests on 11 semiconductors with no atom heavier than tellurium, r²SCAN's split-off energies were typically 5% under the measured ones (in Carrier and Wei, arXiv:cond-mat/0403409), while its gaps are usually too narrow, and its spin splittings have had only one test against measurement (Sakano et al., arXiv:1205.3005)."}, "notes": ["The bands, and so the gap, were made self-consistent with spin–orbit coupling, with no atom moved.", "The remaining notes are on the crystal's structure and ground state.", "The gap in r²SCAN+rVV10 is typically 20 to 30% too narrow, by our tests."], "values": {"r²SCAN_gap_without_the_coupling_eV": 5.99, "r²SCAN_gap_with_the_coupling_eV": 5.95, "valence_top_at": "Γ", "conduction_bottom_at": "Γ", "valence_spin_splitting_meV": 0, "valence_spin_splitting_coefficient_α_eV_Å": "under 0.05", "conduction_spin_splitting_meV": 0, "conduction_spin_splitting_coefficient_α_eV_Å": "under 0.05"}, "structure": {"cell": {"a": 3.79, "c": 5.103}, "sites": [["Ca", "1a", 0, 0, 0], ["O", "1b", "1/3", "2/3", 0.1501], ["H", "1b", "1/3", "2/3", 0.3398], ["Cl", "1c", "2/3", "1/3", 0.6538]], "relaxed_in": "r²SCAN+rVV10", "starting_structure": "a calculated one from the Alexandria database"}, "ground_state": {"method": "r²SCAN+rVV10", "program": "dft", "energy_above_hull_meV_per_atom": 24, "magnetic_order": "none"}, "notes_on_the_results": {"notes": ["Without the coupling, neither edge is a threefold level that lies clear of the other bands, so no split-off energy is given.", "Spins at the valence edge: the band's two branches lie within 1 meV of each other. Near Γ they have no splitting that is linear in k, or one with a coefficient under 0.05 eV Å.", "Spins at the conduction edge: the band's two branches lie within 1 meV of each other. Near Γ they have no splitting that is linear in k, or one with a coefficient under 0.05 eV Å.", "The remaining notes are on the crystal's structure and ground state.", "The crystal lies 24 meV per atom above another structure of this formula, one from the Materials Project in space group P6_3mc."]}, "run_times": {"this_property": ["r²SCAN single point, 2 runs (4 atoms): 5 s (144 k-points) and 9 s (800 k-points) on 4 vCPUs (Intel Xeon).", "r²SCAN single point with band energies, 2 runs (4 atoms, 144 k-points): 6 s (bands at 3 k-points) and 9 s (bands at 117 k-points) on 4 vCPUs (Intel Xeon).", "r²SCAN+SOC single point with band energies (4 atoms, 144 k-points, with a search for the band edges over many further k-points): 23 s on 4 vCPUs (Intel Xeon).", "Together these used 3.5 vCPU-minutes."]}}